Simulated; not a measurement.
{"formula": "LaYZn2As2O2", "space_group": "P4mm", "property": "point defect", "of": {"defect": "Cr on Zn's site"}, "method": {"name": "HSE06 supercell at one k-point, with the atoms held where r²SCAN left them after a search in PBEsol, and corrected for its size", "program": "VASP 6.6.1, with our DFT code for the band gap and the permittivities, and pydefect 0.10.1 for the correction", "known_error": "Twelve levels of V to Ni in five semiconductors, none an oxide or halide, lay 0.2 eV too near the valence band on average and up to 0.75."}, "notes": ["Charges from +4 to −2 were calculated, in a supercell of 64 atoms whose images lie 11.4 Å apart. There, at one mean-value k-point, away from Γ, VASP relaxed 39 defect structures with PBEsol, and then, with r²SCAN, the best at each charge that the defect held. A relaxation stops, often at its first step in the second functional, once it is predicted to gain under 4 meV more in the first or 8 meV in the second, and that gain is counted. One that runs out of steps may have up to 50 meV left. The size correction (after Kumagai and Oba) uses a static permittivity of 19 to 28 by axis.", "VASP then ran HSE06 on five of the defect's structures and on the perfect cell, with the atoms held. Those are the states that were stable in r²SCAN or might become so, with any other spin that lay lowest in PBEsol but that neither of the two could hold, and the hybrid hasn't tested any other charge. The valence-band top is the perfect cell's highest level, moved by r²SCAN's step from its k-point to the true top, and the gap of 1.6 eV is HSE06's by our DFT code.", "Where Cr has a partly filled d or f shell, its levels are less sure, since its structures and spins come from semilocal functionals, and a hybrid too can misplace such a shell.", "Only the nearest neighbours are listed, so longer bonds may be left out.", "The remaining notes are on the crystal's structure and ground state.", "The gap in r²SCAN is typically 20 to 30% too narrow, by our tests."], "caution": "Some of these results are doubtful; see the notes after them.", "values": {"host_band_gap_eV": 1.57, "stable_charges": null, "transition_levels": [{"charges": "+1/0", "above_valence_band_eV": null, "below_conduction_band_eV": null}, {"charges": "0/-1", "above_valence_band_eV": 0.69, "below_conduction_band_eV": 0.88}]}, "structure": {"cell": {"a": 4.014, "c": 9.005}, "sites": [["La", "1a", 0, 0, 0], ["Y", "1b", 0.5, 0.5, 0.2555], ["Zn", "2c", 0.5, 0, 0.6294], ["As", "1a", 0, 0, 0.456], ["As", "1b", 0.5, 0.5, 0.8042], ["O", "2c", 0.5, 0, 0.1415]], "relaxed_in": "r²SCAN", "starting_structure": "a calculated one from the Open Quantum Materials Database"}, "ground_state": {"method": "r²SCAN", "program": "our DFT code", "energy_above_hull_meV_per_atom": 10, "magnetic_order": "none"}, "notes_on_the_results": {"notes": ["A carrier is widely spread in the hybrid. In so small a cell its exchange with itself and the size correction then make its level too deep, so that isn't settled.", "As the Fermi level rises through the gap, the defect's charge seems to go from +1 to 0, then −1. (+1/0) isn't settled, and came out 0.21 eV above the valence-band top and 1.37 eV below the conduction-band bottom. (0/−1) lies 0.69 eV above the valence-band top and 0.88 eV below the conduction-band bottom.", "Counting from the valence-band top, the study from r²SCAN's energies, in the same gap, has (+1/0) at 0.35 eV; (0/−1) at 0.54 eV.", "At a charge of +1, with three unpaired electrons and 86% of the atoms' spin on one Cr, it has 4 As at 2.49 to 2.52 Å and 4 Zn at 2.86 Å, where Zn had 4 As at 2.55 Å and 4 Zn at 2.84 Å. At a charge of 0, with four unpaired electrons and 91% of the atoms' spin on one Cr, it has 4 As at 2.55 to 2.60 Å and 4 Zn at 2.83 Å, where Zn had 4 As at 2.55 Å and 4 Zn at 2.84 Å. At a charge of −1, with five unpaired electrons and 94% of the atoms' spin on one Cr, it has 4 As at 2.62 to 2.65 Å and 4 Zn at 2.79 Å, where Zn had 4 As at 2.55 Å and 4 Zn at 2.84 Å.", "In HSE06 some of the charge is in a band at a charge of +4 and +3, so those are left out.", "At a charge of +1 a carrier has a wide orbital, which in so small a cell gains up to 0.11 eV too much by exchange with itself, so it may be bound that much less."]}, "run_times": {"this_property": ["Our DFT code, r²SCAN single point (8 atoms, 64 k-points): 22 s on 4 vCPUs (Intel Xeon).", "Our DFT code, HSE06 single point with band energies (8 atoms, 147 k-points, bands at 1 k-point): 1.8 min on 16 vCPUs (Intel Xeon).", "Our DFT code, r²SCAN single point with band energies (8 atoms, 128 k-points, bands at 4 k-points): 14 s on 4 vCPUs (Intel Xeon).", "Our DFT code, r²SCAN DFPT Γ-point phonons, permittivity and Born charges with their ground state (8 atoms, 144 k-points, 486-point k-mesh for the density and further k-points of its own for the field's response): 90 s on 16 vCPUs (Intel Xeon).", "pydefect, finite-size charge corrections, 44 runs: 1 to 4 s each on 4 vCPUs, summing to 94 s.", "Its runs, timed or not, include those on the perfect crystal, and the semilocal search for the defect's structures."]}}